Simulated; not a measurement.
{"formula": "NaSbP2S6", "space_group": "P2_1", "property": "band gap under pressure", "method": {"name": "r²SCAN, from cells of slightly less and more volume with the shape and atoms relaxed, at 0 K", "program": "dft", "known_error": "In our tests of r²SCAN on nine mostly stiff crystals without moments, the gap's dE/d ln V was on average 1.0 eV from the measured one and its dE/dP 7 meV per GPa, though a soft crystal's error per GPa can be many times that."}, "notes": ["The slopes leave out spin–orbit coupling, which can change them.", "The remaining notes are on the crystal's structure and ground state.", "The gap in r²SCAN is typically 20 to 30% too narrow, by our tests.", "With spin–orbit coupling a gap in r²SCAN is usually too narrow, so it needn't be nearer the real one than the gap without."], "caution": "Some of these results are doubtful; see the notes after them.", "values": {"gap_slope_with_pressure_meV_per_GPa": -61.9, "gap_slope_with_log_volume_eV": 1.01, "least_direct_gap_slope_with_log_volume_eV": 0.91, "hydrostatic_bulk_modulus_GPa": 16.4}, "structure": {"cell": {"a": 6.549, "b": 7.71, "c": 9.41, "beta": 92.62}, "sites": [["Na", "2a", 0.1883, 0, 0.0081], ["Sb", "2a", 0.3212, 0.7017, 0.4801], ["P", "2a", 0.1911, 0.2905, 0.3151], ["P", "2a", 0.3149, 0.5007, 0.1788], ["S", "2a", 0.0685, 0.7016, 0.7748], ["S", "2a", 0.1027, 0.6887, 0.1935], ["S", "2a", 0.159, 0.4057, 0.5131], ["S", "2a", 0.3765, 0.3974, -0.0047], ["S", "2a", 0.4083, 0.0976, 0.3245], ["S", "2a", 0.4341, 0.0771, 0.6943]], "relaxed_in": "r²SCAN", "starting_structure": "a calculated one from the Materials Project"}, "ground_state": {"method": "r²SCAN", "program": "dft", "energy_above_hull_meV_per_atom": 5, "band_gap_eV": 2.46, "band_gap_with_spin_orbit_eV": 2.34, "magnetic_order": "none"}, "notes_on_the_results": {"notes": ["With 2% less and more volume (steps of 0.02 in ln V), and the shape and atoms relaxed, the pressure changes by +0.35 and −0.30 GPa, which is a bulk modulus of 16.4 GPa. Each 1% of volume changes a by 0.26%, b by 0.40% and c by 0.35%, and the angles too.", "The r²SCAN gap changes by −21 meV when squeezed and by +19 meV when stretched, so dE/d ln V is 1.01 eV and dE/dP is −61.9 meV per GPa.", "The least direct gap changes by −19 meV when squeezed and by +17 meV when stretched, so its dE/d ln V is 0.91 eV and its dE/dP is −55.4 meV per GPa.", "A slope of under 1 eV in the volume is within the method's error, so even its sign is unsure.", "The remaining notes are on the crystal's structure and ground state.", "The crystal lies 5 meV per atom above another structure of this formula, one from the Materials Project in space group P2_1/c."]}, "run_times": {"this_property": ["r²SCAN relaxation in a fixed cell, 9 runs (20 atoms, 80 k-points): from 18 s (4 steps) to 99 s (9 steps) on 16 vCPUs, summing to 6.7 min.", "r²SCAN single point with band energies, 3 runs (20 atoms, 24 k-points): from 9 s (bands at 40 k-points) to 45 s (bands at 51 k-points) on 16 vCPUs, summing to 65 s.", "Together these used 2.1 vCPU-hours."]}}